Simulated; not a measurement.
{"material": "a (110) superlattice of rutile TiO₂ and HfO₂, with 2 and 1 planes of cations in turn, stress-free", "wanted": "its permittivity, soft modes and gap, as a capacitor's dielectric", "series": ["a (110) superlattice of rutile TiO₂ and another oxide, with 2 and 1 planes of cations in turn, stress-free: that oxide changes", "a (110) superlattice of rutile TiO₂ and HfO₂, stress-free: the number of planes of each changes", "a (hkl) superlattice of rutile TiO₂ and HfO₂, with 2 and 1 planes of cations in turn, stress-free: the layers' plane changes"], "method": "Plane-wave PAW DFT in VASP 6.6.1 (a patched build, r10), at 0 K and without spin, in a neutral periodic cell, Ti₈Hf₄O₂₄. It has a cutoff of 600 eV, mostly the GW potentials, a correction for Pulay stress, and 12 k-points, moved a quarter of a step off Γ. The learned potential PET-MAD searched for distortions from 34 shaken starts, and PBEsol relaxed its lowest 3 minima and went on from the lowest. Each functional relaxed the atoms and the lattice itself, and went on downhill wherever a vibration at Γ was unstable, alone or with a strain, whose stiffness was taken from the learned potential. So only distortions with this cell's period were tried. Force constants are by central differences: along all 105 directions in PBEsol, and along the soft and polar ones (17 in r²SCAN+rVV10 and 18 in the LDA) in the others, with PBEsol's between the rest. Optical permittivities and Born charges are by perturbation theory, which VASP doesn't have for meta-GGAs. So each permittivity that is labelled r²SCAN+rVV10 has that functional's structure and forces, but PBEsol's optical part and Born charges on that structure. For fields of 1 MV/cm, the atoms are relaxed at fixed strain under the field's forces on their zero-field Born charges, with the symmetry that the field leaves. Gaps are on a finer mesh through Γ. A hybrid's is for the r²SCAN+rVV10 structure, as PBEsol's gap there plus the hybrid's change from it on a coarse mesh. The dielectric-dependent hybrid is PBE0 with its share of exact exchange set to 1 over PBEsol's mean optical permittivity there.", "definitions": "Permittivities are relative and at fixed strain, for one domain with classical ions at 0 K, and have no part from moving walls, hopping defects or carriers. a, b and c are the conventional axes of the ideal rutile structure, as this cell deforms them. Where it shears them, values along a, b and c are along the three perpendicular directions that lie nearest to them. A mean is a third of the trace. A numerical range is for every force constant being 0.1 eV/Å² stiffer or softer, and a permittivity is given as over a value where a direction that carries a dipole is too flat to resolve. The permittivity between two fields is the change in electric displacement over the change in field, each applied to the relaxed cell. An axis's soft mode is the lowest transverse vibration that gives at least a tenth of the ions' permittivity along it, or else the one that gives most. Where several give about a tenth, a slight change in the forces can change which that is. A negative frequency is an imaginary one. A polar distortion is one that allows a polarisation which the ions on their ideal sites wouldn't, and may be only a dopant's off-centring. Shifts are from the nearest ideal sites, less the anions' mean shift. Their polarisation has no part from the electrons, and includes that of the atoms that move around a dopant or vacancy, which isn't ferroelectricity. Space groups hold within 0.012 Å, and coordinations are Hoppe's effective ones. A cell's framework is the bonds of the cations on Ti's sites, up to 1.3 times each one's mean length. The cell counts as its phase while it keeps most of the ideal framework's bonds, gains few others, and keeps roughly its shape, so it may be tilted, distorted, or rebuilt around a dopant.", "known_errors": ["Against measurements, where the first method is judged by marks that were set beforehand. In these checks alone, a cell with any polar distortion counts as having a 1/ε of 0, since none of the measured crystals is ferroelectric.", "1/ε of rutile, anatase, SnO₂ and GeO₂ at room temperature, in r²SCAN+rVV10, PBEsol and the LDA: 7 values are off by a mean 27%, 31% and 21%, or with signs −23%, −31% and −19% (mark 20%). That misses.", "1/ε of rutile, titanates and BaZrO₃ under 50 K, in r²SCAN+rVV10, PBEsol and the LDA: 6 values are off by a mean 32%, 49% and 31%, or with signs −27%, −49% and −2.7% (mark 20%). That misses.", "1/ε between undoped oxides or their axes, in r²SCAN+rVV10, PBEsol and the LDA: 20 changes are off by 23%, 24% and 26% of their mean size (mark 50%); the sign is right in 20, 20 and 20 of 20 (mark 80%). That passes. Scored again afterwards, with each polar cell's own permittivity: 20 changes are off by 24%, 26% and 26% of their mean size; the sign is right in 20, 19 and 20 of 20.", "SrTiO₃'s permittivity between ±1 MV/cm at room temperature, from a fit that is probably extrapolated, and which of two directions in rutile a field lowers more, in r²SCAN+rVV10, PBEsol and the LDA: 1 value is off by 39%, 54% and 17%, or with signs 39%, 54% and 17% (mark 30%); the sign is right in 1, 1 and 1 of 1 (mark 100%). That misses.", "Undoped oxides' soft modes at room temperature, in r²SCAN+rVV10, PBEsol and the LDA: 11 values are off by a mean 17%, 27% and 15%, or with signs −14%, −27% and −9% (mark 15%). That misses.", "Undoped oxides' lattice constants at room temperature, in r²SCAN+rVV10, PBEsol and the LDA: 12 values are off by a mean 0.2%, 0.3% and 1.2%, or with signs −0.2%, −0.3% and −1.2% (mark 0.5%). That passes.", "Undoped oxides' optical permittivity, which for the first method is PBEsol's on its structure, in r²SCAN+rVV10, PBEsol and the LDA: 7 values are off by a mean 15%, 16% and 15%, or with signs 15%, 16% and 15% (mark 10%). That misses.", "Undoped oxides' gaps, mostly optical ones, in HSE06, the dielectric-dependent hybrid, r²SCAN+rVV10, PBEsol and the LDA: 18 values are off by a mean 8%, 6%, 29%, 42% and 40%, or with signs −2.6%, 3.0%, −29%, −42% and −40% (mark 10%); 11 changes are off by 38%, 20%, 38%, 48% and 43% of their mean size (mark 50%); the sign is right in 10, 11, 10, 9 and 10 of 11 (mark 80%). That passes.", "No superlattice has a check against measurements.", "Undoped rutile TiO₂ is much too soft here. Its permittivity in r²SCAN+rVV10 is about 270 along a and 440 along c, against a measured 90 and 167 at room temperature, and 115 and 251 at 4 K (Samara and Peercy). So it probably turns polar too readily with strain or dopants. In PBEsol even the stress-free crystal distorts, by its vibration at (½, ½, ¼), which the real one doesn't.", "A ferroelectric cell's permittivity is that of one frozen domain. So a dopant or strain that makes it more polar can lower it here, and yet raise it at room temperature, by bringing the Curie point nearer. No such permittivity has a check against measurements.", "A finer k-mesh moved a soft mode's force constant by up to 0.1 eV/Å² in rutile, anatase and SrTiO₃, which is about 3% of a permittivity of 100, and 30% of one of 1,000. Equivalent axes can differ by as much. Four cases were repeated whole on finer meshes, which moved their gaps by under 1%.", "In the first 63 repeats in Quantum ESPRESSO, with other potentials, PBEsol's 1/ε differed by a median 3%. Soft crystals differed more: KTaO₃'s permittivity was about 330 here and 2,500 there, and BaO's 109 and 75.", "The learned potential slightly favours polar forms. Of the first 135 cells that were searched again from another seed, two ended lower, by 1 and 4 meV per formula unit. "], "static_permittivity_normal_to_the_layers": {"r²SCAN+rVV10": 59.8, "PBEsol": 65.8, "LDA": 66.4}, "static_permittivity_along_a_b_c": {"r²SCAN+rVV10": [44.8, 45.9, 138], "PBEsol": [46.5, 48.6, 125], "LDA": [50.7, 53.7, 154]}, "mean_static_permittivity": {"r²SCAN+rVV10": 76.1, "PBEsol": 73.5, "LDA": 86.2}, "principal_static_permittivities": {"r²SCAN+rVV10": [25.4, 59.7, 143], "PBEsol": [24.8, 65.6, 130], "LDA": [28.0, 66.3, 164]}, "optical_permittivity_along_a_b_c": {"PBEsol on the r²SCAN+rVV10 structure": [5.83, 5.78, 6.96], "PBEsol": [5.75, 5.69, 6.87], "LDA": [5.91, 5.87, 7.02]}, "normal to the layers": {"static_permittivity's_numerical_range": {"r²SCAN+rVV10": [58.4, 61.3], "PBEsol": [64.1, 67.8], "LDA": [64.4, 68.6]}, "permittivity_between_fields_of_±1_MV_per_cm": {"r²SCAN+rVV10": 59.0, "PBEsol": 65.1, "LDA": 65.6}, "polarisation_gained_in_each_field_uC_per_cm2": {"r²SCAN+rVV10": [5.13, 5.13], "PBEsol": [5.68, 5.68], "LDA": [5.72, 5.72]}, "energy_stored_in_each_field_J_per_cm3": {"r²SCAN+rVV10": [2.54, 2.54], "PBEsol": [2.82, 2.82], "LDA": [2.84, 2.84]}}, "soft_mode_along_a_b_c_per_cm": {"r²SCAN+rVV10": [172, 172, 63], "PBEsol": [162, 162, 75], "LDA": [154, 154, 58]}, "its_share_of_the_ions'_permittivity": {"r²SCAN+rVV10": [0.47, 0.57, 0.19], "PBEsol": [0.5, 0.57, 0.19], "LDA": [0.47, 0.52, 0.25]}, "the_cell's_lowest_and_highest_optical_vibration_per_cm": {"PBEsol": [54, 855]}, "gap_eV": {"r²SCAN+rVV10": 2.58, "PBEsol": 2.23, "LDA": 2.16, "HSE06": 3.8, "dielectric-dependent hybrid": 3.71}, "dielectric-dependent_hybrid's_share_of_exact_exchange": 0.162, "space_group": {"r²SCAN+rVV10": "P-1", "PBEsol": "P-1", "LDA": "P-1"}, "a_b_c_A": {"r²SCAN+rVV10": [4.686, 4.696, 3.062], "PBEsol": [4.699, 4.709, 3.055], "LDA": [4.651, 4.663, 3.033]}, "angles_deg": {"r²SCAN+rVV10": [89.7, 90.3, 91.4], "PBEsol": [89.6, 90.4, 91.6], "LDA": [89.7, 90.3, 91.3]}, "volume_per_formula_unit_A3": {"r²SCAN+rVV10": 33.67, "PBEsol": 33.78, "LDA": 32.88}, "mean_polar_shift_of_Ti_along_a_b_c_A": {"r²SCAN+rVV10": [0.0, 0.0, 0.0], "PBEsol": [0.0, 0.0, 0.0], "LDA": [0.0, 0.0, 0.0]}, "what_explains_them_in_r²SCAN+rVV10": {"by_element": {"Ti": {"mean_bond_A": 1.951, "shortest_bond_A": 1.826, "coordination": 5.3, "largest_shift_A": 0.23, "mean_PBEsol_born_charge_along_a_b_c_e": [5.31, 5.19, 7.03]}, "Hf": {"mean_bond_A": 2.047, "shortest_bond_A": 2.024, "coordination": 6.0, "largest_shift_A": 0.0, "mean_PBEsol_born_charge_along_a_b_c_e": [5.96, 6.07, 6.17]}, "O": {"largest_shift_A": 0.1, "mean_PBEsol_born_charge_along_a_b_c_e": [-2.76, -2.74, -3.37]}}, "framework's_bonds": {"ideal": 72, "lost": 0, "new": 0}, "valence_edge": {"over_the_mean_potential_at_the_oxygen_cores_eV": 122.6, "elements'_shares": {"O": 0.99}}, "conduction_edge": {"over_the_mean_potential_at_the_oxygen_cores_eV": 125.18, "elements'_shares": {"Ti": 0.92, "O": 0.05}}}, "changes": {"from": "rutile TiO₂, stress-free", "1000 over the mean static permittivity": {"r²SCAN+rVV10": 10.0, "PBEsol": 11.5, "LDA": 7.5, "methods_agree_on_the_sign": "yes"}, "the gap, in eV": {"r²SCAN+rVV10": 0.37, "PBEsol": 0.36, "LDA": 0.32, "HSE06": 0.4, "dielectric-dependent hybrid": 0.71, "methods_agree_on_the_sign": "yes"}}, "r²SCAN+rVV10_structure": {"cell_A": [[-0.015, 0.014, 6.123], [4.743, -4.752, -0.022], [9.314, 4.581, -0.012]], "fractional_positions": {"Ti": "0.2483 0.4647 0.0052; 0.7483 0.4647 0.0052; 0.0155 0.9752 0.0048; 0.5155 0.9752 0.0048; 0.2517 0.8686 0.3282; 0.7517 0.8686 0.3282; 0.9845 0.3581 0.3285; 0.4845 0.3581 0.3285", "Hf": "0.2500 0.1667 0.6667; 0.7500 0.1667 0.6667; 0.0000 0.6667 0.6667; 0.5000 0.6667 0.6667", "O": "0.9991 0.4313 0.1321; 0.2455 0.1930 0.0047; 0.2525 0.8075 0.0040; 0.4991 0.4313 0.1321; 0.7455 0.1930 0.0047; 0.7525 0.8075 0.0040; 0.2545 0.1403 0.3286; 0.7545 0.1403 0.3286; 0.0009 0.9020 0.2013; 0.0010 0.7790 0.4536; 0.2475 0.5258 0.3293; 0.5009 0.9020 0.2013; 0.5010 0.7790 0.4536; 0.7475 0.5258 0.3293; 0.9999 0.2350 0.5267; 0.0001 0.0983 0.8066; 0.2488 0.4702 0.6643; 0.4999 0.2350 0.5267; 0.5001 0.0983 0.8066; 0.7488 0.4702 0.6643; 0.2512 0.8631 0.6690; 0.7512 0.8631 0.6690; 0.9990 0.5544 0.8797; 0.4990 0.5544 0.8797"}}, "run_times": ["a search with the learned potential PET-MAD (36 atoms): 167 s on 16 vCPUs (AMD EPYC).", "PBEsol relaxation in VASP, 4 runs (36 atoms): 301 to 748 s each on 32 vCPUs (AMD EPYC, Intel Xeon).", "PBEsol forces on displaced atoms in VASP, 5 runs (36 atoms): 920 to 1,808 s each on 32 vCPUs (AMD EPYC, Intel Xeon).", "r²SCAN+rVV10 relaxation in VASP, 2 runs (36 atoms): 1,036 to 1,266 s each on 32 vCPUs (AMD EPYC).", "PBEsol permittivity and Born charges by perturbation theory in VASP, 2 runs (36 atoms): 1,863 to 1,958 s each on 32 vCPUs (AMD EPYC, Intel Xeon).", "r²SCAN+rVV10 forces on displaced atoms in VASP, 3 runs (36 atoms): 1,018 to 1,466 s each on 32 vCPUs (AMD EPYC, Intel Xeon).", "r²SCAN+rVV10 relaxation under constant forces in VASP (36 atoms): 1,416 s on 32 vCPUs (AMD EPYC).", "r²SCAN+rVV10 levels on a fine mesh in VASP (36 atoms): 464 s on 32 vCPUs (AMD EPYC).", "PBEsol relaxation under constant forces in VASP (36 atoms): 398 s on 32 vCPUs (AMD EPYC).", "PBEsol levels on a fine mesh in VASP, 2 runs (36 atoms): 148 to 295 s each on 32 vCPUs (AMD EPYC, Intel Xeon).", "LDA relaxation in VASP (36 atoms): 457 s on 32 vCPUs (AMD EPYC).", "LDA forces on displaced atoms in VASP, 3 runs (36 atoms): 250 to 1,143 s each on 32 vCPUs (AMD EPYC).", "LDA permittivity and Born charges by perturbation theory in VASP (36 atoms): 1,891 s on 32 vCPUs (AMD EPYC).", "LDA relaxation under constant forces in VASP (36 atoms): 261 s on 32 vCPUs (Intel Xeon).", "LDA levels on a fine mesh in VASP (36 atoms): 208 s on 32 vCPUs (AMD EPYC).", "HSE06 single point in VASP (36 atoms): 1,082 s on 32 vCPUs (AMD EPYC).", "dielectric-dependent hybrid single point in VASP (36 atoms): 879 s on 32 vCPUs (AMD EPYC)."]}